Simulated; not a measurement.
{"title": "BH₃(g) → BH₂* + H*, at the two atoms of one dimer (bare Si and bare Si) on otherwise H-covered Si(001)-2×1", "sort": "dissociative adsorption", "process": "epitaxy on Si from the vapour, or its doping, pretreatment or contamination", "equation": "BH₃(g) → BH₂* + H*", "surface": "H-covered Si(001)-2×1: rows of dimers, eight to a cell. Each dangling bond bears H, except at the reacting site. The site is the two atoms of one dimer (Si and Si), which are bare. What it costs to uncover a site isn't counted. In the equation, * marks a group on the surface.", "molecules": ["borane"], "series": [{"series": "dissociative adsorption, as the reaction changes (crystal: Si; face: (001)-2×1; cover of the other sites: H; at the two atoms of one dimer (bare Si and bare Si))", "what_changes": "the reaction", "here": "BH₃(g) → BH₂* + H*"}, {"series": "dissociative adsorption, as the cover of the other sites changes (reaction: BH₃(g) → BH₂* + H*; crystal: Si; face: (001)-2×1; at the two atoms of one dimer (bare Si and bare Si))", "what_changes": "the cover of the other sites", "here": "H"}, {"series": "dissociative adsorption, as the crystal changes (reaction: BH₃(g) → BH₂* + H*; face: (001)-2×1; cover of the other sites: H; site: the two atoms of one dimer)", "what_changes": "the crystal", "here": "Si, at the two atoms of one dimer (bare Si and bare Si)"}, {"series": "dissociative adsorption, as the face changes (reaction: BH₃(g) → BH₂* + H*; crystal: Si; cover of the other sites: H)", "what_changes": "the face", "here": "(001)-2×1, at the two atoms of one dimer (bare Si and bare Si)"}, {"series": "dissociative adsorption, as the site changes (reaction: BH₃(g) → BH₂* + H*; crystal: Si; face: (001)-2×1; cover of the other sites: H)", "what_changes": "the site", "here": "at the two atoms of one dimer (bare Si and bare Si)"}, {"series": "dissociative adsorption, as the site's atoms change (reaction: BH₃(g) → BH₂* + H*; crystal: Si; face: (001)-2×1; cover of the other sites: H; site: the two atoms of one dimer)", "what_changes": "the site's atoms", "here": "at the two atoms of one dimer (bare Si and bare Si)"}], "method": {"slab": "The slab has 7 atomic layers, and was built at the bulk's r²SCAN+rVV10 lattice constants. Its lowest two layers are held, as is the underside's ending of H. The top's reconstruction and cover were chosen, and weren't tested against others. For this record DFT relaxed all but the 64 held atoms of the slab's 158 (Si₁₁₂H₄₆), in a periodic cell of 15.37 by 15.37 Å at 90° (2.36 nm²) that is 25 Å high.", "dft": "Plane-wave PAW DFT in our DFT code, with a cutoff of 510 eV (around which the plane waves fade out), the single k-point (0.25, 0.25), Gaussian smearing of 0.02 eV and a dipole correction. Each gas is one molecule in a box, at the same cutoff. Structures were converged on r²SCAN+rVV10's own forces, to 0.03 eV/Å unless a doubt says otherwise, by our optimiser, in which a learned potential only chooses the next point. Each energy is then a single point with a search for lower electronic states, magnetic ones included. The values in HSE06-D3(BJ), rev-vdW-DF2 and RPBE are such single points on r²SCAN+rVV10's structures, and not those methods' own minima or saddles. RPBE has no dispersion term, so can put a state that dispersion binds, as it does a large adsorbed molecule, far too high.", "search": "Paths were searched with the potential PET-MAD (PET-MAD-S 1.6, learned from r²SCAN without spin), with D3(BJ) added. From 2 choices of reacting atoms it relaxed 109 poses with the bonds half made, tried to climb from 15 of them to saddles, and drove the bonds from 10 other starts, and found 11 paths, repeats included. 3 of the lowest paths were then tried in DFT. The record gives one that runs downhill from the gas if there is one, and otherwise the lowest, preferring those without side reactions. Each saddle has a negative curvature in DFT, and was followed down on both sides. A lower path, or another reaction altogether, may exist. Any barrier between the gas and the path's start wasn't searched for in DFT.", "clusters": "A value “on a cluster” is the slab's in HSE06-D3(BJ), plus the named method's less HSE06-D3(BJ)'s on H15BSi9, which is cut from each structure around the reacting atoms, with H on its 12 cut bonds. A gas is its own cluster. Those runs are our DFT code's, all-electron and scalar-relativistic, with the functionals in x2c-TZVPPall with added diffuse functions, and with no counterpoise correction. CCSD(T) is on restricted Hartree–Fock orbitals, with a frozen core and frozen natural orbitals, in x2c-TZVPPall, and MP2 adds the step to x2c-QZVPPall with diffuse functions, without extrapolating. Whatever the cluster leaves out, such as most of a molecule's binding by dispersion, stays the hybrid's. As a test of the cut, the change from r²SCAN+rVV10 to HSE06-D3(BJ) in the reaction energy differs by 0.04 eV between cluster and slab, or 2% of that value.", "zero_point_terms": "They are harmonic, from the vibrations of 10 atoms at and around the reacting bonds, with all the others held. Each is for r²SCAN+rVV10's own states, and needn't suit a method whose value is between others.", "warnings": "The optimiser's points go through the program's interface for dynamics, which can warn of a trajectory's energy whenever the search jumps to an unrelated structure. A real change of electronic state at a given structure shows against its single point, and is then listed as a doubt."}, "known_errors": ["This sort of step missed our check against measurements. Against 3 measured activation energies of hydrides' and HCl's sticking on Si(001) and Ge(001), with zero-point terms added and the lowest of our mechanisms for each, r²SCAN+rVV10 was off by 0.33 eV on average (98% of their mean size), and too low in each. On the same structures the error was 0.26 eV (77%) in HSE06-D3(BJ), 0.21 eV (62%) in rev-vdW-DF2, 0.19 eV (57%) in RPBE. An apparent activation energy of sticking is only a rough measure of the saddle's energy from the gas.", "In 94 random steps of this kind, a second search with two to four times the tries found a path more than 0.1 eV lower, or one with no barrier, in 6, where barriers averaged 1.0 eV. Six slower ones hadn't ended, and neither search can find a mechanism that wasn't among its routes.", "On our structures, mostly of non-metals, VASP's single points repeated 133 of r²SCAN+rVV10's barriers to 0.008 eV on average (1% of their mean size), and 159 reaction energies to 0.012 eV (1%). A finer k-mesh moved such values by under 0.01 eV on average (under 1%), and by 0.17 eV at most.", "Energies are electronic ones, extrapolated to no smearing, with no zero-point, thermal or entropy terms and no spin–orbit coupling. They hold for this slab and coverage, and the slab's size wasn't varied for this case."], "doubts": ["Some of these results are doubtful; see the notes after them."], "reacting_bonds": {"site_and_mechanism": "BH₂ goes to a surface Si atom and H to the other", "bonds_to_form": ["B159–Si12", "H160–Si11"], "bonds_to_break": ["B159–H160"]}, "outcome": "One saddle was found on the path.", "values": [{"quantity": "barrier, for a later part of the step", "definition": "The energy of the saddle less that of the path's start.", "eV": {"r²SCAN+rVV10": 0.05, "CCSD(T) on a cluster": 0.0, "HSE06-D3(BJ)": 0.06, "rev-vdW-DF2": 0.04, "RPBE": 0.04, "ωB97M-V on a cluster": 0.0}, "agreement": "The slab's 3 methods with dispersion span 0.02 eV.", "zero_point_term_to_add_eV": {"r²SCAN+rVV10": -0.04}}, {"quantity": "saddle's energy from the gas, for a later part of the step", "definition": "The energy of the saddle less that of the reactants apart. It's negative where the saddle lies below the gas's level.", "eV": {"r²SCAN+rVV10": -2.25, "CCSD(T) on a cluster": -2.01, "HSE06-D3(BJ)": -2.21, "rev-vdW-DF2": -2.02, "RPBE": -1.71, "ωB97M-V on a cluster": -2.12}, "agreement": "The slab's 3 methods with dispersion agree on the sign, and span 0.23 eV, or 10% of r²SCAN+rVV10's value. RPBE, without dispersion, has the same sign as r²SCAN+rVV10.", "zero_point_term_to_add_eV": {"r²SCAN+rVV10": 0.06}}, {"quantity": "reverse barrier, for a part of the step", "definition": "The energy of the saddle less that of the path's end.", "eV": {"r²SCAN+rVV10": 0.05, "CCSD(T) on a cluster": 0.1, "HSE06-D3(BJ)": 0.04, "rev-vdW-DF2": 0.07, "RPBE": 0.07, "ωB97M-V on a cluster": 0.09}, "agreement": "The slab's 3 methods with dispersion span 0.03 eV.", "zero_point_term_to_add_eV": {"r²SCAN+rVV10": -0.01}}, {"quantity": "reaction energy", "definition": "The energy of the path's end less that of the reactants apart. It's negative where the step releases energy. The product is the minimum in which this path ends, and may not be the lowest.", "eV": {"r²SCAN+rVV10": -2.3, "CCSD(T) on a cluster": -2.11, "HSE06-D3(BJ)": -2.26, "rev-vdW-DF2": -2.09, "RPBE": -1.78, "ωB97M-V on a cluster": -2.21}, "agreement": "The slab's 3 methods with dispersion agree on the sign, and span 0.21 eV, or 9% of r²SCAN+rVV10's value. RPBE, without dispersion, has the same sign as r²SCAN+rVV10.", "zero_point_term_to_add_eV": {"r²SCAN+rVV10": 0.07}}], "rate_constants": {"about": "log₁₀ of rates in s⁻¹ over one saddle at one site, by harmonic transition-state theory. Each takes its method's energies, and r²SCAN+rVV10's quantum vibrations of the atoms that the zero-point terms cover, with those under 50 cm⁻¹ raised to that. The spread is that of the methods with dispersion. It isn't the whole error, since tunnelling, other paths, anharmonic motion and the other atoms' entropy are left out. None is given where a barrier is too low for the theory, or from a molecule that the method binds by under 3kT. They haven't been checked against measurements, and aren't rates of growth or etching.", "tables": [{"of": "Backwards from the path's end over the saddle. That saddle is only a later part's, and an earlier one may lie higher.", "rates": [{"celsius": 400, "log10_per_second": {"r²SCAN+rVV10": 12.1, "CCSD(T) on a cluster": 11.8, "HSE06-D3(BJ)": 12.2, "rev-vdW-DF2": 12.0, "RPBE": 12.0, "ωB97M-V on a cluster": 11.8}, "spread_in_decades": 0.4}, {"celsius": 600, "log10_per_second": {"r²SCAN+rVV10": 12.2, "CCSD(T) on a cluster": 12.0, "HSE06-D3(BJ)": 12.3, "rev-vdW-DF2": 12.1, "RPBE": 12.1, "ωB97M-V on a cluster": 12.0}, "spread_in_decades": 0.3}, {"celsius": 800, "log10_per_second": {"r²SCAN+rVV10": 12.3, "CCSD(T) on a cluster": 12.1, "HSE06-D3(BJ)": 12.3, "rev-vdW-DF2": 12.2, "RPBE": 12.2, "ωB97M-V on a cluster": 12.1}, "spread_in_decades": 0.2}, {"celsius": 1000, "log10_per_second": {"r²SCAN+rVV10": 12.3, "CCSD(T) on a cluster": 12.1, "HSE06-D3(BJ)": 12.3, "rev-vdW-DF2": 12.2, "RPBE": 12.2, "ωB97M-V on a cluster": 12.1}, "spread_in_decades": 0.2}]}]}, "notes": ["HSE06-D3(BJ)'s values, and those on a cluster that build on them, are less sure, since the program warned of the surface before the step (dispersion reference change)."], "states": {"about": "All of these are r²SCAN+rVV10's, unless a key names another method. An atom's number is its place in the cell, and a bonded neighbour is any atom within about 1.3 times the sum of the covalent radii, which at a saddle can be a mere contact. Energies count from the surface before the step, with any arriving gas far away. An imaginary wavenumber is from DFT's curvature along a direction that the optimiser's model gave, so its size is a lower limit. Stiff vibrations are the harmonic ones above 1300 cm⁻¹, of the atoms around the reacting bonds alone. Bader's charges are left out where their basins were doubtful, and on a slab with covalent bonds between like atoms, where their signs can mislead. Löwdin's are on another scale, and are too positive by the electrons that their orbitals miss, as their mean shows. A slab's gap and edges are those of the whole thin slab at its k-points, surface states and underside included, so they aren't the material's own. Those points omit Γ, so they can overstate even the slab's gap, and serve only to compare states. Where a molecule has no bound empty level, its LUMO is a state of its box. The dipole is the whole cell's, and is positive where its positive end is on top.", "in_order": [{"state": "the surface before the step", "is": "a minimum", "bonded_neighbours_Å": {"Si11": "Si12 2.30, Si23 2.38, Si27 2.38", "Si12": "Si11 2.30, Si28 2.33, Si24 2.33"}, "loewdin_charges_e": {"Si11": -0.14, "Si12": 0.22, "mean of all atoms": 0.04}, "gap_eV": {"r²SCAN+rVV10": 1.17, "HSE06-D3(BJ)": 1.56}, "band_edges_from_the_vacuum_eV": {"r²SCAN+rVV10": {"highest_filled": -5.15, "lowest_empty": -3.97}, "HSE06-D3(BJ)": {"highest_filled": -5.33, "lowest_empty": -3.77}}, "dipole_e_Å": 0.14}, {"state": "the arriving gas", "is": "a molecule of BH₃", "lengths_Å": {"B159–H160": 1.19}, "stiff_vibrations_per_cm": [2560, 2691, 2692], "bonded_neighbours_Å": {"B159": "H161 1.19, H162 1.19, H160 1.19", "H160": "B159 1.19"}, "loewdin_charges_e": {"B159": 0.02, "H160": 0.06, "mean of all atoms": 0.05}, "homo_lumo_gap_eV": {"r²SCAN+rVV10": 6.27, "HSE06-D3(BJ)": 7.17}}, {"state": "the path's start", "is": "a minimum", "energy_eV": -2.3, "lengths_Å": {"B159–Si12": 2.04, "H160–Si11": 1.6, "B159–H160": 1.43}, "stiff_vibrations_per_cm": [1729, 2527, 2615], "bonded_neighbours_Å": {"Si11": "H160 1.60, B159 2.27, Si23 2.33, Si27 2.33, Si12 2.36", "Si12": "B159 2.04, Si24 2.35, Si28 2.35, Si11 2.36", "B159": "H162 1.20, H161 1.20, H160 1.43, Si12 2.04, Si11 2.27", "H160": "B159 1.43, Si11 1.60"}, "loewdin_charges_e": {"Si11": 0.3, "Si12": 0.14, "B159": -0.48, "H160": 0.09, "mean of all atoms": 0.04}, "gap_eV": {"r²SCAN+rVV10": 1.93, "HSE06-D3(BJ)": 2.37}, "dipole_e_Å": 0.1, "other_bonds_since_the_reactants": "Si11–B159 formed"}, {"state": "the saddle", "is": "a saddle", "energy_eV": -2.25, "lengths_Å": {"B159–Si12": 1.98, "H160–Si11": 1.53, "B159–H160": 1.87}, "angles_deg": {"H160–B159–Si12": 105, "B159–H160–Si11": 91}, "imaginary_wavenumber_per_cm": 306, "stiff_vibrations_per_cm": [2009, 2551, 2643], "bonded_neighbours_Å": {"Si11": "H160 1.53, Si27 2.34, Si23 2.34, Si12 2.42, B159 2.43", "Si12": "B159 1.98, Si28 2.35, Si24 2.35, Si11 2.42", "B159": "H162 1.20, H161 1.20, Si12 1.98, Si11 2.43", "H160": "Si11 1.53"}, "loewdin_charges_e": {"Si11": 0.23, "Si12": 0.17, "B159": -0.36, "H160": 0.03, "mean of all atoms": 0.04}, "gap_eV": {"r²SCAN+rVV10": 1.98, "HSE06-D3(BJ)": 2.44}, "dipole_e_Å": 0.12}, {"state": "the path's end", "is": "a minimum", "energy_eV": -2.3, "lengths_Å": {"B159–Si12": 1.94, "H160–Si11": 1.5, "B159–H160": 2.51}, "stiff_vibrations_per_cm": [2137, 2557, 2646], "bonded_neighbours_Å": {"Si11": "H160 1.50, Si23 2.35, Si27 2.35, Si12 2.51", "Si12": "B159 1.94, Si24 2.35, Si28 2.35, Si11 2.51", "B159": "H161 1.20, H162 1.20, Si12 1.94", "H160": "Si11 1.50"}, "loewdin_charges_e": {"Si11": 0.2, "Si12": 0.22, "B159": -0.33, "H160": -0.02, "mean of all atoms": 0.04}, "gap_eV": {"r²SCAN+rVV10": 1.98, "HSE06-D3(BJ)": 2.44}, "dipole_e_Å": 0.11}]}, "structures": {"about": "Positions in Å of the reacting groups and the atoms that hold them, with the vacuum along +z. The slab is periodic in its plane, so two bonded atoms may be printed a cell apart. The minima and saddles are r²SCAN+rVV10's.", "the path's start": "Si11 8.54 7.69 14.75; Si12 10.88 7.69 14.99; Si23 7.80 5.71 13.76; Si24 11.42 5.75 13.78; Si27 7.80 9.67 13.76; Si28 11.42 9.63 13.78; B159 9.74 7.68 16.67; H160 8.35 7.69 16.34; H161 9.73 8.72 17.27; H162 9.72 6.64 17.26", "the saddle": "Si11 8.46 7.69 14.86; Si12 10.88 7.69 14.98; Si23 7.81 5.72 13.76; Si24 11.41 5.75 13.78; Si27 7.81 9.65 13.76; Si28 11.41 9.63 13.78; B159 9.99 7.69 16.74; H160 8.15 7.69 16.36; H161 9.83 8.73 17.31; H162 9.83 6.65 17.32", "the path's end": "Si11 8.39 7.69 14.97; Si12 10.90 7.69 14.99; Si23 7.81 5.75 13.76; Si24 11.41 5.75 13.77; Si27 7.81 9.63 13.76; Si28 11.41 9.63 13.77; B159 10.24 7.69 16.81; H160 7.77 7.69 16.33; H161 10.01 8.72 17.36; H162 10.01 6.65 17.36"}, "notes_on_the_results": {"doubts": ["At the path's start B159–H160 parted already. No saddle was located for that, and one may lie higher."]}, "run_times": ["relaxations with the learned potential PET-MAD and D3(BJ) (158 atoms): 36 s on 8 vCPUs (Intel Xeon).", "search for the step's paths with the learned potential PET-MAD and D3(BJ) (162 atoms): 1,485 s on 16 vCPUs (Intel Xeon).", "r²SCAN+rVV10 relaxation in our DFT code, with the learned potential PET-MAD choosing the steps, 2 runs (158 to 162 atoms): 48 to 59 s each on 16 vCPUs (AMD EPYC).", "r²SCAN+rVV10 single point in our DFT code, with a search for lower electronic states, 5 runs (158 to 162 atoms): 85 to 126 s each on 16 vCPUs (AMD EPYC).", "r²SCAN+rVV10 relaxation of a molecule in our DFT code, with the learned potential PET-MAD choosing the steps (4 atoms): 18 s on 8 vCPUs (AMD EPYC).", "r²SCAN+rVV10 single point of a molecule in our DFT code, with a search for lower electronic states (4 atoms): 20 s on 8 vCPUs (AMD EPYC).", "r²SCAN+rVV10 search for saddles and their ends in our DFT code, with the learned potential PET-MAD choosing the steps (162 atoms): 437 s on 16 vCPUs (AMD EPYC).", "rev-vdW-DF2 single point of a molecule in our DFT code, with a search for lower electronic states (4 atoms): 9 s on 8 vCPUs (AMD EPYC).", "RPBE single point of a molecule in our DFT code, with a search for lower electronic states (4 atoms): 6 s on 8 vCPUs (AMD EPYC).", "HSE06-D3(BJ) single point of a molecule in our DFT code, with a search for lower electronic states (4 atoms): 12 s on 8 vCPUs (AMD EPYC).", "rev-vdW-DF2 single point in our DFT code, with a search for lower electronic states (158 atoms): 59 s on 16 vCPUs (AMD EPYC).", "RPBE single point in our DFT code, with a search for lower electronic states (158 atoms): 40 s on 16 vCPUs (AMD EPYC).", "HSE06-D3(BJ) single point in our DFT code, with a search for lower electronic states (158 atoms): 22 s on one H200.", "rev-vdW-DF2 single points on 3 structures in our DFT code, with a search for lower electronic states (162 atoms): 177 s on 16 vCPUs (AMD EPYC).", "RPBE single points on 3 structures in our DFT code, with a search for lower electronic states (162 atoms): 135 s on 16 vCPUs (AMD EPYC).", "HSE06-D3(BJ) single points on 3 structures in our DFT code, with a search for lower electronic states (162 atoms): 62 s on one H200.", "r²SCAN+rVV10 force constants by finite differences in our DFT code, 4 runs (158 to 162 atoms): 404 to 646 s each on 16 vCPUs (AMD EPYC).", "r²SCAN+rVV10 force constants by finite differences in our DFT code (4 atoms): 39 s on 8 vCPUs (AMD EPYC).", "single points of a molecule or a capped cluster in HSE06-D3(BJ), ωB97M-V, r²SCAN+rVV10, in a triple-zeta basis, in our DFT code, 5 runs (4 to 25 atoms): 3 to 30 s each on 8 vCPUs (AMD EPYC).", "CCSD(T) of a molecule or a capped cluster in a triple-zeta basis, with MP2 in a quadruple-zeta one, in our DFT code, 4 runs (21 to 25 atoms): 63 to 140 s each on 32 vCPUs (AMD EPYC).", "CCSD(T) of a molecule or a capped cluster in a triple-zeta basis, with MP2 in a quadruple-zeta one, in our DFT code (4 atoms): 4 s on 8 vCPUs (AMD EPYC)."]}